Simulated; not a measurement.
{"formula": "Ca5Zr3F22", "space_group": "P2_12_12", "property": "orbital make-up of the electronic states", "method": {"name": "r²SCAN, with Löwdin's projections of the states", "program": "our DFT code", "known_error": "In our tests on 61 crystals, our DFT code and VASP agreed within 0.05 eV on a centre and 1 point on a share nine times in ten, but another choice of orbitals often changes a share by 10 to 60% of itself, and typically moves a centre by 0.1 eV, or by 0.3 for an early metal's d and 0.7 for a metal's p."}, "notes": ["Our DFT code projects the states on free atoms' orbitals, made orthogonal by Löwdin's method, and our own script averages over energy, so counts and shares are approximate.", "A shell's centre is the mean energy of the middle 80% of its filled states, over all its element's atoms, and its marks are the means around their 10% and 90% points. Its count includes its share of the bonds, so a formally empty shell has one too.", "What a shell has below the lowest energy that is counted, as in the 2s bands of N, O and F, is left out, so its count can be short.", "Energies are from the valence-band top, and states are counted down to −12 eV. A shell may have gaps between its marks, so its centre is a mean and needn't be a level. Weight in a distant band can pull a mark far out, and the centre too.", "The shares of the highest filled and the lowest empty state are means over any states that are degenerate with them. Those within 0.3 eV can differ, since a flatter band nearby can outweigh that state.", "The rest of the states lies in shells that aren't named, such as most elements' outer s, or in no orbital, as between the atoms. Most metals' empty p shells aren't projected on, so their neighbours' counts and shares take in part of that weight.", "The empty d shell of Ca is projected on for the shares, and not for the counts.", "The d shell of Ca is wide enough to take in part of the neighbours' states, so its weight in the filled states can be too high.", "The remaining notes are on the crystal's structure and ground state.", "The gap of a halide in r²SCAN is typically 25 to 35% too narrow, by our tests."], "structure": {"cell": {"a": 7.387, "b": 9.993, "c": 9.893}, "sites": [["Ca", "2a", 0, 0, 0.0183], ["Ca", "2a", 0, 0, 0.4621], ["Ca", "2b", 0, 0.5, 0.9409], ["Ca", "4c", 0.2366, 0.2885, 0.2475], ["Zr", "2b", 0, 0.5, 0.5392], ["Zr", "4c", 0.2475, 0.2123, 0.7772], ["F", "4c", 0.0037, 0.1971, 0.8788], ["F", "4c", 0.0167, 0.6552, 0.1204], ["F", "4c", 0.0574, 0.8506, 0.2904], ["F", "4c", 0.0647, 0.1528, 0.6291], ["F", "4c", 0.0818, 0.6165, 0.3709], ["F", "4c", 0.0887, 0.3905, 0.7139], ["F", "4c", 0.2166, 0.0093, 0.8296], ["F", "4c", 0.2215, 0.6111, 0.605], ["F", "4c", 0.2254, 0.3939, 0.4684], ["F", "4c", 0.2385, 0.1127, 0.1053], ["F", "4c", 0.2409, 0.8515, 0.0671]], "relaxed_in": "r²SCAN", "starting_structure": "a measured one from the Crystallography Open Database"}, "values": {"filled_shells": {"Zr 4d": {"electrons_per_atom": 1.4, "centre_eV": -3.26, "lower_mark_eV": -4.1, "upper_mark_eV": -2.0}, "F 2p": {"electrons_per_atom": 5.7, "centre_eV": -1.76, "lower_mark_eV": -3.4, "upper_mark_eV": -0.5}}, "shares_within_0.3_eV_of_the_valence_band_top_percent": {"F 2p": 98, "Ca 3d": 1, "the rest": 1}, "shares_within_0.3_eV_of_the_conduction_band_bottom_percent": {"Zr 4d": 85, "F 2p": 10, "Ca 3d": 1, "the rest": 3}, "shares_of_the_highest_filled_state_percent": {"F 2p": 98, "Ca 3d": 1}, "shares_of_the_lowest_empty_state_percent": {"Zr 4d": 86, "F 2p": 10, "Ca 3d": 1, "the rest": 3}}, "ground_state": {"method": "r²SCAN", "program": "our DFT code", "energy_above_hull_meV_per_atom": 0, "magnetic_order": "none"}, "run_times": {"this_property": ["Our DFT code, r²SCAN single point with density of states, 2 runs (60 atoms, 36 k-points, 288-point k-mesh for the density of states): 6.8 to 7.3 min each on 16 vCPUs (AMD EPYC).", "Of these, the runs added for the analysis of the shells (methods run: r²SCAN) used 2.0 vCPU-hours.", "Of these, the runs added for the analysis of the band edges (methods run: r²SCAN) used 1.8 vCPU-hours.", "A calculation may also rest on runs that weren't added for it."]}}